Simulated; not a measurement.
{"material": "amorphous Ge₃₄Se₆₆", "family": "infrared chalcogenide glasses", "design": {"base": "Se", "second": "Ge", "second_percent": 34, "third": null, "third_percent": 0, "fourth": null, "fourth_percent": 0}, "nominal_atomic_percent": {"Ge": 34.0, "Se": 66.0}, "method": "One cell of this glass, which learned potentials quenched from the melt and DFT then relaxed. One cell's values scatter about the glass's. The melts were cooled under a load, which was chosen to bring six trial glasses near their measured densities. So fast a quench leaves more disorder than a real glass has, and the composition may really crystallise or unmix. VASP then calculated the cells in r²SCAN+rVV10 at one k-point, without spin. A cell counts as relaxed if no force is over 0.15 eV/Å. A learned potential proposes how the ions follow a strain or a field, and directions in which it slides are pinned. That can leave one cell's modulus a fifth too high. The moduli are Voigt's averages, an upper bound. Neighbours are counted within 0.4 Å of the sum of their covalent radii but not across four-membered rings, and their means are over the atoms. The mean bond length averages each kind of bond's median. The formation energy is from the elements' crystals and molecules, whose runs had their own cutoff and k-meshes, with no correction. The electrons' responses are plain r²SCAN's. The spectrum is of independent electrons on a finer mesh, with the empty bands raised by HSE06's shift. Tauc's line is fitted where α is 100,000 to 400,000 per cm. The index is at 1550 nm, from that spectrum alone. The index leaves out the defects' absorption, below the Tauc gap or under 0.25 eV in r²SCAN. A nearly gapless cell's index can be a fifth from the others'.", "check_against_measurements": {"summary": "Against measurements on chalcogenide films and glasses, this method's mean error, and its root-mean-square error in a change, were: density 3% low and 4% (32 cases, and 1 with no value); Young's modulus 14% low and 20% (32 cases); index 7% high and 11% (18 cases); dielectric constant κ 4% high and 24% (8 cases, and 2 with no value); Tauc gap 22% low and 29% (27 cases). Over amorphous materials of all sorts, they were 1% high and 2% for 50 bond lengths, and 1% high and 13% for 53 coordination numbers. Between like materials the Tauc gap did no better than predicting no change. There were too few cases to judge dielectric constant κ. No formation energy or thermal conductivity was compared.", "properties": {"density": {"bar": "met", "least_change_taken_as_resolved": "10%"}, "Young's modulus": {"bar": "missed, with an error in a change of 20%, against a bar of 13% and 44% for predicting no change", "least_change_taken_as_resolved": "22%"}, "refractive index": {"bar": "missed, with an error in a change of 11%, against a bar of 3.5% and 22% for predicting no change", "least_change_taken_as_resolved": "13%"}, "mean bond length": {"bar": "missed, with an error in a change of 2.7% among films, against a bar of 2% and 22% for predicting no change", "least_change_taken_as_resolved": "4%"}, "mean coordination number": {"bar": "missed, with an error in a change of 13% (15% among films), against a bar of 10% and 69% for predicting no change", "least_change_taken_as_resolved": "17%"}}, "failed": {"Tauc gap, between like materials": "an error in a change of 29%, against a bar of 9% and 24% for predicting no change"}}, "atoms_in_the_cell": {"Ge": 34, "Se": 66}, "density_g_per_cm3": 4.179, "youngs_modulus_gpa": 14.94, "mean_coordination": 2.68, "mean_bond_length_angstrom": 2.382, "formation_energy_ev_per_atom": -0.193, "bulk_modulus_gpa": 13.071, "shear_modulus_gpa": 5.705, "failures": [], "structure_from_the_learned_potential": {"cubic_cell_side_angstrom": 14.389, "positions_angstrom": {"Ge": [[13.546, 8.053, 1.62], [12.101, 4.304, 2.458], [5.134, 6.114, 4.262], [7.154, 5.932, 5.692], [14.063, 4.187, 10.319], [8.224, 12.994, 1.563], [6.032, 7.513, 8.407], [5.859, 13.364, 13.243], [12.096, 2.68, 8.445], [7.117, 10.583, 4.5], [10.369, 11.869, 4.331], [11.429, 10.019, 13.476], [4.664, 13.044, 4.384], [2.869, 7.225, 6.682], [0.507, 3.449, 0.943], [13.734, 10.583, 4.293], [13.304, 12.638, 12.13], [6.807, 0.644, 10.223], [1.069, 1.326, 12.541], [1.011, 13.262, 4.718], [6.986, 8.913, 10.845], [8.539, 2.357, 2.582], [2.17, 6.932, 14.107], [3.908, 9.013, 12.749], [6.674, 2.706, 12.849], [2.474, 12.364, 12.636], [1.767, 5.631, 3.257], [9.3, 3.774, 5.824], [13.885, 14.253, 9.354], [4.599, 0.464, 7.361], [6.897, 4.759, 1.387], [10.467, 8.27, 10.749], [0.088, 7.197, 8.07], [1.58, 0.47, 7.923]], "Se": [[4.376, 5.895, 7.937], [5.32, 9.577, 9.279], [2.733, 10.482, 11.251], [6.159, 12.295, 2.635], [9.388, 1.708, 4.684], [14.259, 7.262, 13.869], [6.021, 4.839, 13.586], [11.813, 0.345, 8.242], [3.945, 8.12, 4.78], [5.118, 11.33, 5.875], [5.589, 1.099, 14.235], [1.013, 5.798, 6.338], [11.109, 12.347, 12.933], [1.795, 8.856, 8.034], [12.833, 3.974, 0.055], [3.292, 6.841, 12.027], [2.652, 12.941, 3.068], [6.228, 9.313, 13.043], [8.985, 10.098, 10.387], [11.576, 9.897, 4.898], [3.12, 13.016, 7.78], [6.893, 0.321, 7.905], [7.371, 4.07, 7.171], [10.871, 6.848, 8.889], [6.263, 2.978, 2.822], [0.235, 3.584, 3.296], [7.199, 6.619, 10.26], [9.1, 5.627, 4.382], [9.253, 4.202, 1.21], [9.77, 6.916, 12.599], [0.718, 8.986, 3.252], [0.453, 12.146, 13.843], [8.573, 12.207, 5.737], [9.688, 11.258, 2.141], [0.017, 3.175, 8.212], [12.68, 10.187, 1.07], [11.805, 13.791, 4.363], [13.241, 0.683, 11.721], [2.643, 0.012, 11.389], [7.507, 8.058, 6.658], [7.876, 12.254, 13.746], [12.002, 6.75, 2.781], [13.769, 11.929, 9.905], [6.077, 6.833, 2.167], [9.028, 2.592, 12.507], [4.838, 0.895, 5.043], [12.338, 8.195, 7.664], [9.05, 0.737, 11.023], [0.64, 11.404, 6.113], [3.132, 8.919, 0.611], [5.67, 2.641, 10.718], [9.463, 8.751, 14.02], [1.23, 1.215, 0.496], [3.6, 4.329, 4.291], [5.725, 13.016, 10.912], [2.579, 4.819, 0.826], [0.241, 6.452, 10.321], [13.541, 12.832, 3.091], [4.063, 12.269, 14.377], [1.396, 3.564, 11.854], [11.773, 3.601, 10.642], [3.236, 2.173, 8.289], [9.305, 0.651, 1.166], [11.481, 4.111, 6.682], [0.702, 0.963, 5.718], [12.526, 9.128, 11.579]]}}, "structure_relaxed_by_dft": {"cubic_cell_side_angstrom": 14.506, "positions_angstrom": {"Ge": [[13.594, 8.115, 1.742], [12.296, 4.304, 2.572], [5.186, 6.194, 4.299], [7.201, 6.0, 5.722], [14.103, 4.124, 10.297], [8.051, 12.932, 1.531], [6.178, 7.484, 8.55], [5.752, 13.662, 13.279], [12.193, 2.701, 8.271], [7.326, 10.618, 4.531], [10.473, 11.974, 4.083], [11.564, 10.018, 13.563], [4.789, 12.861, 4.528], [3.025, 7.314, 6.763], [0.636, 3.548, 1.038], [13.755, 10.617, 4.388], [13.329, 12.88, 12.376], [6.855, 0.798, 10.191], [0.791, 1.348, 12.845], [1.058, 13.165, 4.879], [7.127, 8.875, 11.042], [8.482, 2.299, 2.686], [2.171, 7.158, 14.256], [3.978, 9.234, 12.845], [6.73, 2.805, 12.844], [2.374, 12.551, 12.749], [1.813, 5.827, 3.295], [9.412, 3.88, 5.791], [13.965, 0.362, 9.668], [4.605, 0.368, 7.314], [6.927, 4.739, 1.406], [10.659, 8.316, 10.818], [0.255, 7.276, 8.223], [1.492, 0.315, 7.947]], "Se": [[4.537, 5.891, 7.947], [5.417, 9.508, 9.496], [3.082, 10.83, 11.282], [6.062, 12.045, 2.6], [9.516, 1.758, 4.727], [14.345, 7.273, 14.143], [6.108, 4.918, 13.707], [11.981, 0.41, 8.058], [4.015, 8.221, 4.805], [5.513, 11.345, 6.124], [5.49, 1.299, 14.207], [1.171, 5.862, 6.49], [11.139, 12.306, 13.126], [2.012, 8.91, 8.187], [13.044, 3.952, 0.17], [3.19, 7.103, 12.128], [2.723, 12.352, 3.431], [6.322, 9.218, 13.238], [9.093, 10.108, 10.563], [11.542, 9.96, 4.771], [3.19, 13.018, 7.73], [6.919, 0.392, 7.878], [7.475, 4.124, 7.161], [11.111, 7.02, 8.856], [6.235, 3.025, 2.916], [0.277, 3.764, 3.388], [7.412, 6.59, 10.371], [9.099, 5.712, 4.328], [9.241, 4.063, 1.215], [10.004, 6.876, 12.626], [0.652, 8.978, 3.412], [0.414, 11.914, 13.885], [8.685, 12.501, 5.454], [9.628, 11.242, 1.974], [0.009, 3.292, 8.123], [12.735, 10.23, 1.099], [11.988, 13.826, 4.085], [13.03, 0.687, 12.911], [2.316, 0.091, 11.529], [7.582, 8.102, 6.751], [7.754, 12.503, 13.737], [12.052, 6.751, 2.83], [13.794, 12.435, 10.114], [6.144, 6.85, 2.183], [9.077, 2.464, 12.682], [4.973, 0.647, 4.943], [12.673, 8.378, 7.774], [9.154, 1.029, 10.761], [0.235, 11.499, 6.356], [3.114, 9.193, 0.58], [5.769, 2.835, 10.689], [9.638, 8.67, 14.102], [1.63, 1.462, 0.585], [3.585, 4.465, 4.372], [5.679, 13.356, 10.931], [2.648, 5.04, 0.856], [0.193, 6.406, 10.426], [13.825, 12.76, 3.058], [3.97, 12.639, 14.499], [1.185, 3.528, 11.97], [11.823, 3.54, 10.517], [3.233, 2.045, 8.204], [9.046, 0.539, 1.246], [11.582, 4.292, 6.612], [0.954, 0.844, 5.547], [12.689, 9.214, 11.65]]}}, "run_times": ["melt and quench on a learned NEP in LAMMPS, and an anneal on PET-MAD-S 1.6, 6 runs (100 atoms): 738 to 1,426 s each on 4 vCPUs (AMD EPYC, Intel Xeon).", "r²SCAN+rVV10 relaxation in VASP, 6 runs (100 atoms): 530 to 1,140 s each on 16 vCPUs (AMD EPYC, Intel Xeon).", "r²SCAN response to a field in VASP, 4 runs (100 atoms): 1,056 to 2,379 s each on 16 vCPUs (AMD EPYC, Intel Xeon).", "r²SCAN+rVV10 force constants in VASP, 4 runs (100 atoms): 523 to 826 s each on 16 vCPUs (AMD EPYC, Intel Xeon).", "r²SCAN+rVV10 elastic constants in VASP, 6 runs (100 atoms): 701 to 1,285 s each on 16 vCPUs (AMD EPYC, Intel Xeon).", "HSE06 levels in VASP, 4 runs (100 atoms): 161 to 262 s each on 16 vCPUs (AMD EPYC, Intel Xeon).", "r²SCAN optical spectrum in VASP, 4 runs (100 atoms): 353 to 557 s each on 16 vCPUs (AMD EPYC, Intel Xeon)."]}